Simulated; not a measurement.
{"formula": "BaSrHfNbO6", "space_group": "F-43m", "property": "Bader charges", "method": {"name": "r²SCAN, with Bader's analysis of the density", "program": "our DFT code", "known_error": "In our tests on over 100 crystals, our DFT code's and VASP's mean charges of an element differed by 0.01 e in the median, and by about 0.3 e at most, in perchlorates, where our DFT code's match a calculation with all the electrons."}, "notes": ["A Bader charge is not an oxidation state: in a salt it's usually smaller, and in an alloy it also counts how the atoms share the space.", "Our own script averages the atoms' charges, and gives any maximum of the density on a bond between two like atoms of a non-metal or metalloid to those atoms.", "Electrons between the atoms, as in an electride, count as an atom's unless the density has a maximum there.", "The values leave out spin–orbit coupling.", "The remaining notes are on the crystal's structure and ground state.", "Without a U, r²SCAN can turn an insulating oxide or halide with moments into a metal.", "r²SCAN can give a metal moments that are too large, or that the real one lacks, and can choose the wrong order."], "caution": "The crystal's structure or ground state is in some doubt; see the notes after the results.", "values": {"mean_charges_e": {"Ba": 1.56, "Sr": 1.64, "Hf": 2.58, "Nb": 2.58, "O": -1.39}, "mean_basin_volumes_Å3": {"Ba": 21.5, "Sr": 17.2, "Hf": 9.9, "Nb": 9.6, "O": 13.4}}, "structure": {"cell": {"a": 8.217}, "sites": [["Ba", "4a", 0, 0, 0], ["Sr", "4b", 0.5, 0.5, 0.5], ["Hf", "4c", 0.25, 0.25, 0.25], ["Nb", "4d", 0.75, 0.75, 0.75], ["O", "24g", 0.5031, 0.25, 0.25]], "relaxed_in": "r²SCAN", "starting_structure": "a calculated one from the Materials Project"}, "ground_state": {"method": "r²SCAN", "program": "our DFT code", "energy_above_hull_meV_per_atom": 54, "magnetic_order": "antiferromagnetic", "kind_of_order_is_decided_in_this_method": false}, "notes_on_the_results": {"notes": ["The remaining notes are on the crystal's structure and ground state.", "The magnetic order is undecided, since the lowest states are too close to rank with confidence."]}, "run_times": {"this_property": ["Our DFT code, r²SCAN single point with Bader charges (20 atoms, 432 k-points, spin-polarised): 70 s on 16 vCPUs (AMD EPYC)."]}}